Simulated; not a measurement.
{"formula": "Sr3MoO6", "space_group": "R-3", "property": "band gap under pressure", "method": {"name": "r²SCAN, from cells of slightly less and more volume with the shape and atoms relaxed, at 0 K", "program": "dft", "known_error": "In our tests of r²SCAN on nine mostly stiff crystals without moments, the gap's dE/d ln V was on average 1.0 eV from the measured one and its dE/dP 7 meV per GPa, though a soft crystal's error per GPa can be many times that."}, "notes": ["The remaining notes are on the crystal's structure and ground state.", "The gap in r²SCAN is typically 20 to 30% too narrow, by our tests."], "structure": {"cell": {"a": 9.817, "c": 11.451}, "sites": [["Sr", "18f", 0.0411, 0.2698, 0.2052], ["Mo", "3a", 0, 0, 0], ["Mo", "3b", 0, 0, 0.5], ["O", "18f", 0.0259, 0.1709, 0.9014], ["O", "18f", 0.0255, 0.1763, 0.4069]], "relaxed_in": "r²SCAN", "starting_structure": "a calculated one from the Alexandria database"}, "values": {"gap_slope_with_pressure_meV_per_GPa": 16.7, "gap_slope_with_log_volume_eV": -1.7, "least_direct_gap_slope_with_log_volume_eV": -1.72, "hydrostatic_bulk_modulus_GPa": 102}, "ground_state": {"method": "r²SCAN", "program": "dft", "energy_above_hull_meV_per_atom": 27, "band_gap_eV": 2.91, "magnetic_order": "none"}, "notes_on_the_results": {"notes": ["With 2% less and more volume (steps of 0.02 in ln V), and the shape and atoms relaxed, the pressure changes by +2.13 and −1.94 GPa, which is a bulk modulus of 102 GPa. Each 1% of volume changes a by 0.30% and c by 0.41%.", "The r²SCAN gap changes by +34 meV when squeezed and by −34 meV when stretched, so dE/d ln V is −1.70 eV and dE/dP is 16.7 meV per GPa.", "The gap stays direct, so the least direct gap has nearly the same slope.", "The remaining notes are on the crystal's structure and ground state.", "The crystal lies 27 meV per atom above another structure of this formula, one built by analogy with a form of Sr₃WO₆, in space group P1."]}, "run_times": {"this_property": ["r²SCAN relaxation in a fixed cell, 5 runs (20 atoms, 128 k-points): from 11 s (1 step) to 19 s (4 steps) on 16 vCPUs (AMD EPYC), summing to 77 s.", "r²SCAN single point with band energies, 3 runs (20 atoms, 32 k-points, bands at 29 k-points): 6 to 7 s each on 16 vCPUs (AMD EPYC), summing to 19 s.", "Together these used 26 vCPU-minutes."]}}